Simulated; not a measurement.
{"formula": "CuGe2As3", "space_group": "Imm2", "property": "optical response and colour of a metal", "method": {"name": "r²SCAN", "program": "dft", "known_error": "In our tests on 21 metals, its reflectance near 633 nm missed the measured one by 4 percentage points in the median, but by 19 to 28 in copper, TiN and AuAl₂, and in an earlier test by 38 in VN."}, "notes": ["The spectrum is that of independent particles, without local fields or spin–orbit coupling. The free electrons' damping isn't calculated, but taken as 0.1 eV. The transitions between bands are smeared by 0.1 eV, and their lifetimes, which would smooth peaks and dips, are left out.", "A reflectance is a flat surface's at normal incidence, and the colour is that of its mirror reflection in daylight. They and ε are means over polarisations. The film is free-standing and has that mean ε, and the sunlight is AM1.5G. The sphere is far smaller than the wavelength, and a value for a range is a mean over photon energy. The dip is the lowest clear local minimum from 390 to 750 nm, and its place is only rough.", "The lowest plasmon is taken as the first energy at which ε₁ rises through zero with an ε₂ under 2, or under 5 if that zero is sharp. The strongest peak of energy loss can lie far higher. Over 8 eV ε₁ often grazes zero, so the plasmon can be many eV wide, and another zero could have counted. Its energy hasn't been tested against measurement."], "structure": {"cell": {"a": 3.97, "b": 11.835, "c": 5.62}, "sites": [["Cu", "2a", 0, 0, 0], ["Ge", "4d", 0, 0.3362, 0.0214], ["As", "2b", 0, 0.5, 0.2801], ["As", "4d", 0, 0.1598, 0.2534]], "relaxed_in": "r²SCAN", "starting_structure": "a calculated one from the Alexandria database"}, "values": {"unscreened_plasma_energy_of_free_electrons_eV": 1.88, "least_unscreened_plasma_energy_over_polarisations_eV": 1.0, "polarisation_of_plasmon_and_onset": "along a", "lowest_plasmon_eV": 17.46, "interband_onset_eV": null, "reflectance_percent": {"450 nm": 44, "550 nm": 42, "633 nm": 40, "650 nm": 40}, "permittivity_at_633_nm": {"ε1": 11, "ε2": 12}, "dip_in_reflectance": {"wavelength_nm": 620, "reflectance_percent": 40}, "interband_ε2": {"0.5 eV": 7.5, "0.75 eV": 6.9, "1 eV": 7.3, "1.25 eV": 9.3, "1.5 eV": 14, "2 eV": 11, "3 eV": 16, "5 eV": 15}, "colour_CIELAB": {"L*": 71, "a*": -1, "b*": -3, "C*": 3}, "sunlight_absorbed_by_an_opaque_piece_percent": 58, "daylight_through_a_10_nm_film_percent": 31, "width_of_hyperbolic_range_eV": 0.12, "absorption_of_a_small_sphere_in_water_um2_per_um3": {"400 to 700 nm": 9.3, "700 to 1350 nm": 3.3}, "mean_interband_ε2_from_800_to_2500_nm": 8.9}, "ground_state": {"method": "r²SCAN", "program": "dft", "energy_above_hull_meV_per_atom": 6, "magnetic_order": "none"}, "notes_on_the_results": {"notes": ["The free electrons' plasma energy is 1.88 eV (2.6 along a, 1.0 along b and 1.7 along c). The plasmon is given for light polarised along a, where the crystal conducts best. That polarisation's ε₁ first rises through zero at 0.69 eV, but with an ε₂ of 8.7 that is too damped to count as a plasmon. The lowest zero that is sharp, or has little loss, is the plasmon at 17.46 eV.", "Up to 8 eV, the mean ε₂ of the transitions between bands has local peaks of 15 at 1.6 eV, 16 at 3.1 eV and 16 at 4.8 eV. For light polarised along a, the ε₂ of the transitions between bands is already over 1 at 0.3 eV, the lowest energy that is looked at, so no onset is given. A clear window, in which it stays under 1 just above the plasmon, is looked for only where the plasmon lies under 5 eV.", "At 633 nm, depending on the polarisation, it reflects 35% along a, 44% along b and 41% along c, a contrast of 8 points by the unrounded values.", "The absorption of a small sphere of it in water has no strong, clear peak between 0.5 and 5 eV, but rises to 36 μm² per μm³ by 5 eV. The sphere's plasmon needs ε₁ near −3.5 and a small ε₂.", "From 0.3 eV, the lowest energy that is looked at, to 0.42 eV the crystal is hyperbolic: ε₁ is negative for one polarisation and positive for another, and in both larger in size than ε₂. The loss matters least at 0.30 eV, where ε is −46 + 32i along a, 13 + 4.9i along b and −0.94 + 15i along c. Its upper end is set by the negative ε₁, and just beyond it ε is −17 + 17i along a.", "The remaining notes are on the crystal's structure and ground state.", "The crystal lies 6 meV per atom above another structure of this formula, one from Alexandria in space group Cc."]}, "run_times": {"this_property": ["r²SCAN single point with independent-particle optics (6 atoms, 480 k-points, 38 empty bands): 18 min on 4 vCPUs (AMD EPYC)."]}}